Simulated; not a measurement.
{"formula": "CsCuWS4", "space_group": "P2_1/m", "property": "orbital make-up of the electronic states", "method": {"name": "r²SCAN+rVV10, with Löwdin's projections of the states", "program": "our DFT code", "known_error": "In our tests on 61 crystals, our DFT code and VASP agreed within 0.05 eV on a centre and 1 point on a share nine times in ten, but another choice of orbitals often changes a share by 10 to 60% of itself, and typically moves a centre by 0.1 eV, or by 0.3 for an early metal's d and 0.7 for a metal's p."}, "notes": ["Our DFT code projects the states on free atoms' orbitals, made orthogonal by Löwdin's method, and our own script averages over energy, so counts and shares are approximate.", "A shell's centre is the mean energy of the middle 80% of its filled states, over all its element's atoms, and its marks are the means around their 10% and 90% points. Its count includes its share of the bonds, so a formally empty shell has one too.", "Energies are from the valence-band top, and states are counted down to −12 eV, or −17 for Cs 5p, W 5d and S 3p. A shell may have gaps between its marks, so its centre is a mean and needn't be a level. Weight in a distant band can pull a mark far out, and the centre too.", "The shares of the highest filled and the lowest empty state are means over any states that are degenerate with them. Those within 0.3 eV can differ, since a flatter band nearby can outweigh that state.", "The rest of the states lies in shells that aren't named, such as most elements' outer s, or in no orbital, as between the atoms. Most metals' empty p shells aren't projected on, so their neighbours' counts and shares take in part of that weight.", "The empty d shell of Cs isn't projected on, so the other atoms' shares take in part of that weight.", "These states are calculated without spin–orbit coupling, which would split Cs 5p and W 5d.", "The remaining notes are on the crystal's structure and ground state.", "r²SCAN+rVV10 puts Cu's and Ag's filled d levels too high, so such a compound's gap is typically 0.6 to 1.1 eV too narrow, and can close."], "caution": "The crystal's structure or ground state is in some doubt; see the notes after the results.", "values": {"filled_shells": {"Cs 5p": {"electrons_per_atom": 6.0, "centre_eV": -8.01, "lower_mark_eV": -8.1, "upper_mark_eV": -7.6}, "Cu 3d": {"electrons_per_atom": 9.6, "centre_eV": -2.28, "lower_mark_eV": -3.9, "upper_mark_eV": -0.6}, "W 5d": {"electrons_per_atom": 4.7, "centre_eV": null, "lower_mark_eV": null, "upper_mark_eV": -1.9}, "S 3p": {"electrons_per_atom": 4.6, "centre_eV": -2.78, "lower_mark_eV": -4.5, "upper_mark_eV": -0.6}}, "shares_within_0.3_eV_of_the_valence_band_top_percent": {"S 3p": 71, "Cu 3d": 26, "W 5d": 1, "the rest": 2}, "shares_within_0.3_eV_of_the_conduction_band_bottom_percent": {"W 5d": 52, "S 3p": 34, "Cu 3d": 3, "the rest": 10}, "shares_of_the_highest_filled_state_percent": {"S 3p": 78, "Cu 3d": 20, "W 5d": 2, "the rest": 1}, "shares_of_the_lowest_empty_state_percent": {"W 5d": 53, "S 3p": 35, "Cu 3d": 1, "the rest": 10}}, "structure": {"cell": {"a": 5.458, "b": 7.383, "c": 9.728, "beta": 106.13}, "sites": [["Cs", "2e", 0.1979, 0.25, 0.3629], ["Cu", "2e", 0.6485, 0.25, 0.7964], ["W", "2e", 0.1493, 0.25, 0.7958], ["S", "2e", 0.8134, 0.25, 0.6014], ["S", "2e", 1.0064, 0.25, 0.9851], ["S", "4f", 0.3849, 0.0067, 0.7971]], "relaxed_in": "r²SCAN+rVV10", "starting_structure": "a calculated one from the Alexandria database"}, "ground_state": {"method": "r²SCAN+rVV10", "program": "our DFT code", "energy_above_hull_meV_per_atom": 41, "magnetic_order": "none"}, "notes_on_the_results": {"notes": ["Part of W 5d lies far down, among the s bands, which pull its lower mark down to −9.1 eV, and can pull its centre too, which comes out at −3.77 eV, so neither is given as a value.", "The highest energy at which Cs 5p holds most of the states is −7.90 eV, and the next band begins 2.35 eV above that.", "The remaining notes are on the crystal's structure and ground state.", "The crystal lies 41 meV per atom above another structure of this formula, one from our own calculations in space group I-4."]}, "run_times": {"this_property": ["Our DFT code, r²SCAN+rVV10 single point with density of states (14 atoms, 60 k-points, 528-point k-mesh for the density of states): 51 s on 16 vCPUs (Intel Xeon)."]}}